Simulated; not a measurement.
{"formula": "Ag2NiBr6", "space_group": "P2_1/c", "property": "relaxed structure and formation energy", "method": {"name": "r²SCAN+U+rVV10 (U = 2.4 eV on Ni)", "program": "dft", "known_error": "On oxides and halides with a U in our tests, it missed measured formation enthalpies by 0.03 eV per atom and volumes by 2% on average. Its competing phases and elements may have used any of our builds. Put on one zero, their energies agreed within 0.13 meV per atom in nine of ten, but about one magnetic run in fifty ended in another state."}, "notes": ["The hull is built from a list of measured and predicted phases of these elements, in the same method. Most of those were relaxed by a learned potential and then loosely by DFT, which in a few left the potential's cell as it was.", "The energies of the metals with a U, and of O₂, F₂ and Cl₂, each have a shift that is fitted to measured formation enthalpies.", "The states at the Fermi level are averaged over about 0.1 eV.", "A label such as Br1 counts that element's sites, in the structure's order.", "The formation energy is relative to fcc Ag, Ni's fitted energy and solid Br₂.", "Our list of phases has no other structure of this formula, so none was compared.", "r²SCAN+U+rVV10 can choose the wrong magnetic order, or give one to a crystal that really has none."], "caution": "Some of these results are doubtful; see the notes after them.", "structure": {"cell": {"a": 6.555, "b": 6.197, "c": 12.795, "beta": 115.51}, "sites": [["Ag", "4e", 0.3288, -0.0099, 0.8289], ["Ni", "2a", 0, 0, 0], ["Br", "4e", 0.023, 0.743, 0.35], ["Br", "4e", 0.2912, 0.2409, 0.9868], ["Br", "4e", 0.3401, 0.7277, 0.6671]], "relaxed_in": "r²SCAN+U+rVV10 (U = 2.4 eV on Ni)", "before_relaxation": {"source": "a calculated one from the Alexandria database", "space_group": "P2_1/c", "cell": {"a": 6.765, "b": 6.489, "c": 13.156, "beta": 119.43}, "sites": [["Ag", "4e", 0.3189, 0.0028, 0.8146], ["Ni", "2a", 0, 0, 0], ["Br", "4e", 0.0026, 0.7167, 0.3488], ["Br", "4e", 0.2834, 0.2144, 0.9968], ["Br", "4e", 0.3059, 0.7202, 0.6538]]}}, "values": {"formation_energy_eV_per_atom": -0.382, "energy_above_hull_meV_per_atom": 46, "band_gap_eV": 0.0, "states_at_fermi_level_per_eV_per_atom": 0.38, "unenhanced_sommerfeld_coefficient_mJ_per_K2_per_mol_of_atoms": 0.9, "density_g_per_cm3": 5.34, "volume_Å3_per_atom": 26.06, "magnetic_order": "antiferromagnetic", "kind_of_order_is_decided_in_this_method": true, "net_moment_μB_per_formula_unit": 0.0, "dimensions_of_bonding": 3, "is_polar": false, "nearest_neighbours_Å": {"Ni–Br": 2.49, "Ag–Br": 2.58}, "neighbours": {"Ag": "6 Br at 2.58 to 2.96 Å [AgBr₆ octahedron, uneven bonds, angles 81 to 94°]", "Ni": "6 Br (4 at 2.49 and 2 at 2.73 Å) [NiBr₆ octahedron]", "Br1": "1 Ni at 2.49 Å and 2 Ag at 2.58 and 2.96 Å", "Br2": "1 Ni at 2.49 Å and 2 Ag at 2.64 and 2.96 Å", "Br3": "2 Ag at 2.60 and 2.66 Å and 1 Ni at 2.73 Å"}, "shortest_distances_of_other_pairs_Å": {"Ag–Ni": 3.68, "Ag–Ag": 3.97}, "lowest_mixture_of_other_formulas": [{"formula": "Ag3Br4", "space_group": "C2/m", "share_of_atoms": 0.518, "formation_energy_eV_per_atom": -0.397, "structure_is_by_analogy": true}, {"formula": "NiBr2", "space_group": "R-3m", "share_of_atoms": 0.333, "formation_energy_eV_per_atom": -0.666, "structure_is_from": "the Materials Project"}, {"formula": "Br2", "share_of_atoms": 0.148}], "energy_above_that_mixture_meV_per_atom": 46}, "notes_on_the_results": {"notes": ["DFT reaches this structure both by itself and after a learned potential has taken the relaxation's first steps. No distortion of lower symmetry was looked for, except any that an order of spins or orbitals brings, so the crystal may be unstable against one.", "Through its 6 Br, Ag shares edges with 1 Ag and 2 Ni, and corners with 4 Ag (Ag–Br–Ag 128 to 129°) and 2 Ni. Through its 6 Br, Ni shares edges with 4 Ag, and corners with 4 Ag.", "Occupations of the d shells' natural orbitals, out of 1 for each spin, with U = 2.4 eV on Ni: Ni, majority 1.00 × 5 and minority 1.00 × 3, 0.24, 0.16.", "The electrons with a U may settle in several states, and this is the lowest that a search found in this cell.", "The crystal comes out as a metal with its U, which suits insulators: a U favours moments, and an order of charges or orbitals that would open a gap can be missed."]}, "run_times": {"relaxation_and_ground_state": ["The learned potential PET-OMat, first guess at the structure, which DFT may not use (18 atoms): 7 s on 4 vCPUs (AMD EPYC).", "r²SCAN+U+rVV10 single point, 24 runs: from 7 s (18 atoms, 48 k-points, light settings) to 4.1 min (36 atoms, 112 k-points, spin-polarised) on 16 vCPUs (Intel Xeon), summing to 15 min.", "r²SCAN+U+rVV10 search for the lowest filling of the orbitals, 3 runs (18 atoms, spin-polarised, light settings): from 62 s (8 k-points) to 2.6 min (9 k-points) on 4 vCPUs (Intel Xeon), summing to 5.1 min.", "r²SCAN+U+rVV10 relaxation, 2 runs (18 atoms, spin-polarised): 58 s (90 k-points, 6 steps) and 65 s (36 k-points, 8 steps) on 16 vCPUs (Intel Xeon).", "r²SCAN+U+rVV10 single point with band energies (18 atoms, 224 k-points, bands at 298 k-points, spin-polarised): 3.1 min on 16 vCPUs (Intel Xeon).", "Together these used 5.7 vCPU-hours."]}}